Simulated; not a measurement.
{"subject": "A step of wet etching: the Si–Ge bond of SiH₂–Ge on an edge of a ten-atom cage cut from silicon and capped with H, as on a (100) face, with Si elsewhere, attacked in water by water, with 3 further water molecules", "context": "The cluster is a free molecule that stands for one site of SiGe, with no lattice to hold it. The etchant is met in rinses and every aqueous bath. Clusters and etchants are crossed systematically, so this needn't be a workable etch, and one step's rate isn't a film's etch rate.", "cluster_smiles": "[SiH2]1[SiH]2[SiH2][SiH]3[SiH2][SiH]1[SiH2][GeH:2]([SiH2]2)[SiH2:1]3", "etchant_smiles": "[OH2:3]", "numbered_atoms": "1 is the centre, 2 leaves it, and 3 or an atom like it attacks. Protons on N, O, S and halogens are free to move, so the names are of the starting forms.", "total_charge": 0, "method": {"search": "A learned potential (OrbMol-v2), with a correction for the solvent that we fitted to DFT, searched at random for the complexes, intermediates and saddles, with protons passing directly or by way of the other molecules. It kept only paths on which the named etchant breaks the named bond, though a water may bind the centre too, and which leave the cluster's other bonds whole. So an attack by another of the molecules, on another bond or on a capping group may be faster. Most of that search ran on a quicker network that we taught to copy the potential, which then refined the lowest. All structures are closed shells, so no path by way of radicals, or of the solid's own electrons and holes, was searched.", "structures_and_vibrations": "B3LYP-D4 in PySCF, in a C-PCM continuum of water with SMD's radii (but at least 2 Å for metals), then converged the lowest candidates, followed each saddle downhill to both its ends by relaxations in short steps, and gave the vibrations, by differences of its forces. Its basis is def2-SVP on H to F, and def2-TZVP on heavier atoms without the main groups' f functions, with diffuse functions on N, chalcogens and halogens. Every structure, vibration and energy here is from DFT or beyond. ", "energies": "Final energies are single points by PySCF, in the def2-TZVPD basis with density fitting, in SMD's continuum of water at 25 °C, with SMD18's radii for Br and I and at least 2 Å for each metal. Elements past Kr have def2's scalar-relativistic core potentials, and there is no other relativity, no spin–orbit coupling and no counterpoise correction. The second continuum is C-PCM, with 1.2 times the van der Waals radii (1.32 Å for H, and at least 2.4 Å for metals) and no surface tensions. The values in a vacuum are on the same structures. There most ions with two or more negative charges don't bind their last electrons, which only the basis holds in.", "charges_and_bond_orders": "Charges, Wiberg's bond orders (both in intrinsic atomic orbitals) and frontier levels are ωB97M-V's in SMD. Atoms are numbered by their lines in that point's own structure, and angles are in degrees.", "free_energies": "A free energy adds to each method's energy the zero-point and thermal terms of a rigid rotor and harmonic oscillator, with Grimme's free-rotor entropy for soft modes, at 1 mol/L. Each state is the lowest arrangement that was found for it, with no symmetry number or entropy of conformers, so values are for one bond. Changes of conformer and of hydrogen bonds, the moves of protons away from an intermediate's centre or within the reactants' and products' complexes, and a metal's uptake of water are all taken to be fast.", "barriers_and_rates": "The barrier is the largest rise in free energy along the path, from the separate reactants, their complex, or any intermediate that is reached before that rise's top. B3LYP-D4, with estimated thermal terms, judges which minima off the path are so reached. But where such a minimum seemed deep enough to raise the barrier, and its way in lay within about 30 kJ/mol of that top, ωB97M-V at 25 °C settles it for all methods. Every method's barrier is along the path that is lowest by ωB97M-V, which needn't be its own lowest. Rates are Eyring's, with no tunnelling or recrossing. The continuum is that of pure water at 25 °C at every temperature, which is a rough stand-in for a hot or concentrated bath, and its own entropy is counted in the energy. Bringing molecules together costs a gas's entropy here, so a barrier from the separate reactants probably grows too fast with temperature, by roughly 15 kJ/mol in 100 K, and these rates give no reliable activation energy."}, "known_errors": "These calculations missed their check against measurements, in every method. On 31 measured rates of molecules in water, ωB97M-V's barriers are 13 kJ/mol (17%) off on average, which is over a hundredfold in rate. It orders 49 of 53 clearly different pairs of molecules' rates rightly, but its differences are about as far off as the measured ones are large. Against 19 etch rates of Si, Ge and their compounds, each taken as one site's barrier, it's 27 kJ/mol (30%) off, and orders only 16 of 21 clear pairs rightly, so it doesn't predict selectivities. Its 22 activation energies are 30 kJ/mol (51%) too low on average. No molecule tested an oxidation, fluoride's attack on Si, or any bond of Si or Ge but Si–O, and nothing tested HfO₂, ZrO₂, a low-k film or any III–V compound but AlN. For bonds of Ge, ωB97M-V rightly makes SiGe slower than Si in TMAH, but with a barrier 40 kJ/mol (46%) too high. That of Ge in H₂O₂ is 57 (83%) too high, which wrongly makes it slower than Si there, though it really etches far faster. In our own tests, three new searches in place of the one, with an earlier and less thorough way of following them up, moved 102 barriers by 4 kJ/mol (6%) on average, 13 of them by over 10, and by at most 26. Converging and vibrating the structures again in a triple-zeta basis on every atom moved 21 smaller cases' barriers by 1.2 kJ/mol (1.4%) on average, and by at most 4. The forces leave out the grid's response. Adding it, on a finer grid, moved 34 structures' free energies by 0.3 kJ/mol on average (0.4% of a typical barrier), and by at most 3.", "separate_reactants": {"about": "The zero of every level is the cluster alone at 1 mol/L, and the etchant together with its waters at 13.8 mol/L, which is pure water's 55.3 shared among such clusters, each in the continuum.", "cluster": {"centre": "Si10", "centre's_charge": 0.28, "centre's_neighbours": [{"atoms": "Si10–Ge8", "group": "GeH(Si)(Si), which leaves", "length_ang": 2.395, "bond_order": 0.99, "charge": -0.1}, {"atoms": "Si10–Si4", "group": "SiH(Si)(Si)", "length_ang": 2.346, "bond_order": 0.99, "charge": 0.03, "angle_from_the_leaving_atom": 109}, {"atoms": "Si10–H25", "group": "H", "length_ang": 1.489, "bond_order": 0.96, "charge": -0.11, "angle_from_the_leaving_atom": 110}, {"atoms": "Si10–H26", "group": "H", "length_ang": 1.489, "bond_order": 0.96, "charge": -0.11, "angle_from_the_leaving_atom": 110}], "highest_filled_eV": -9.39, "lowest_empty_eV": 0.417}, "etchant_with_its_waters": {"molecules": "4 H₂O", "highest_filled_eV": -11.552}}, "mechanism": "direct: no adduct of the new group was found to lie on the path", "lowest_path_found": [{"point": "the reactants' complex", "molecules": "GeSi₉H₁₆ + 4 H₂O", "free_energy_at_25_C_kJ_per_mol": {"ωB97M-V": 18.9, "PBE0-D3(BJ)": 17.0, "r²SCAN-D4": 19.3, "LC-ωPBE-D3(BJ)": 17.0, "ωB97M-V in C-PCM": 29.6}, "energy_without_thermal_terms_by_ωB97M-V_kJ_per_mol": -23.8, "centre": "Si10", "centre's_charge": 0.27, "centre's_neighbours": [{"atoms": "Si10–Ge8", "group": "GeH(Si)(Si), which leaves", "length_ang": 2.395, "bond_order": 0.99, "charge": -0.1}, {"atoms": "Si10–Si4", "group": "SiH(Si)(Si)", "length_ang": 2.345, "bond_order": 0.99, "charge": 0.03, "angle_from_the_leaving_atom": 109}, {"atoms": "Si10–H29", "group": "H", "length_ang": 1.487, "bond_order": 0.96, "charge": -0.1, "angle_from_the_leaving_atom": 111}, {"atoms": "Si10–H30", "group": "H", "length_ang": 1.489, "bond_order": 0.96, "charge": -0.1, "angle_from_the_leaving_atom": 109}]}, {"point": "saddle 1", "what": "Between the two ends of its descents, Si10–O11 forms, Si10–Ge8 breaks, H35 moves from O13 to O12 and H36 moves from O11 to O13.", "unstable_mode_per_cm": "540i", "that_mode_mostly_changes": ["O13–H35", "O12–H35"], "free_energy_at_25_C_kJ_per_mol": {"ωB97M-V": 95.9, "PBE0-D3(BJ)": 94.4, "r²SCAN-D4": 91.1, "LC-ωPBE-D3(BJ)": 111.5, "ωB97M-V in C-PCM": 111.5}, "energy_without_thermal_terms_by_ωB97M-V_kJ_per_mol": 57.8, "centre": "Si10", "centre's_charge": 0.75, "centre's_neighbours": [{"atoms": "Si10–Ge8", "group": "GeH(Si)(Si), which leaves", "length_ang": 2.998, "bond_order": 0.32, "charge": -0.4}, {"atoms": "Si10–Si4", "group": "SiH(Si)(Si)", "length_ang": 2.341, "bond_order": 0.97, "charge": 0.01, "angle_from_the_leaving_atom": 85}, {"atoms": "Si10–O11", "group": "OH", "length_ang": 1.75, "bond_order": 0.57, "charge": -0.88, "hydrogen_bonds_accepted": 1, "angle_from_the_leaving_atom": 171}, {"atoms": "Si10–H29", "group": "H", "length_ang": 1.483, "bond_order": 0.89, "charge": -0.17, "angle_from_the_leaving_atom": 71}, {"atoms": "Si10–H30", "group": "H", "length_ang": 1.481, "bond_order": 0.92, "charge": -0.14, "angle_from_the_leaving_atom": 83}], "other_changing_bonds": [{"atoms": "O11–H36", "length_ang": 1.599, "bond_order": 0.16}, {"atoms": "O12–H35", "length_ang": 1.206, "bond_order": 0.42}, {"atoms": "O13–H35", "length_ang": 1.213, "bond_order": 0.42}]}, {"point": "intermediate 1", "what": "an intermediate with the bond broken and a new group on the centre", "molecules": "GeSi₉H₁₇O⁻ + H₃O⁺ + 2 H₂O", "free_energy_at_25_C_kJ_per_mol": {"ωB97M-V": 85.5, "PBE0-D3(BJ)": 84.3, "r²SCAN-D4": 78.6, "LC-ωPBE-D3(BJ)": 107.0, "ωB97M-V in C-PCM": 99.6}, "energy_without_thermal_terms_by_ωB97M-V_kJ_per_mol": 40.0, "centre": "Si10", "centre's_charge": 0.87, "centre's_neighbours": [{"atoms": "Si10–Ge8", "group": "GeH(Si)(Si), which leaves", "length_ang": 4.294, "bond_order": 0, "charge": -0.47}, {"atoms": "Si10–Si4", "group": "SiH(Si)(Si)", "length_ang": 2.347, "bond_order": 0.96, "charge": -0.03, "angle_from_the_leaving_atom": 74}, {"atoms": "Si10–O12", "group": "OH", "length_ang": 1.675, "bond_order": 0.72, "charge": -0.86, "hydrogen_bonds_accepted": 1, "angle_from_the_leaving_atom": 41}, {"atoms": "Si10–H29", "group": "H", "length_ang": 1.489, "bond_order": 0.91, "charge": -0.17, "angle_from_the_leaving_atom": 116}, {"atoms": "Si10–H30", "group": "H", "length_ang": 1.486, "bond_order": 0.93, "charge": -0.15, "angle_from_the_leaving_atom": 131}], "imaginary_modes_counted_as_real_per_cm": ["37i"]}, {"point": "saddle 2", "what": "Between the two ends of its descents, H33 moves from O12 to Ge8 and H34 moves from O13 to O12.", "unstable_mode_per_cm": "1525i", "that_mode_mostly_changes": ["O12–H33", "Ge8–H33"], "free_energy_at_25_C_kJ_per_mol": {"ωB97M-V": 97.5, "PBE0-D3(BJ)": 90.3, "r²SCAN-D4": 76.0, "LC-ωPBE-D3(BJ)": 109.6, "ωB97M-V in C-PCM": 109.1}, "energy_without_thermal_terms_by_ωB97M-V_kJ_per_mol": 69.1, "centre": "Si10", "centre's_charge": 0.88, "centre's_neighbours": [{"atoms": "Si10–Ge8", "group": "GeH₂(Si)(Si), which leaves", "length_ang": 4.205, "bond_order": 0, "charge": -0.27}, {"atoms": "Si10–Si4", "group": "SiH(Si)(Si)", "length_ang": 2.353, "bond_order": 0.94, "charge": -0.04, "angle_from_the_leaving_atom": 78}, {"atoms": "Si10–O12", "group": "O", "length_ang": 1.647, "bond_order": 0.79, "charge": -0.93, "hydrogen_bonds_accepted": 2, "angle_from_the_leaving_atom": 38}, {"atoms": "Si10–H29", "group": "H", "length_ang": 1.492, "bond_order": 0.9, "charge": -0.18, "angle_from_the_leaving_atom": 118}, {"atoms": "Si10–H30", "group": "H", "length_ang": 1.492, "bond_order": 0.91, "charge": -0.17, "angle_from_the_leaving_atom": 131}], "other_changing_bonds": [{"atoms": "Ge8–H33", "length_ang": 1.806, "bond_order": 0.57}, {"atoms": "O12–H33", "length_ang": 1.281, "bond_order": 0.35}, {"atoms": "O12–H34", "length_ang": 1.352, "bond_order": 0.29}, {"atoms": "O13–H34", "length_ang": 1.097, "bond_order": 0.54}]}, {"point": "the products' complex", "molecules": "GeSi₉H₁₈O + 3 H₂O", "free_energy_at_25_C_kJ_per_mol": {"ωB97M-V": -12.0, "PBE0-D3(BJ)": 3.6, "r²SCAN-D4": -8.0, "LC-ωPBE-D3(BJ)": -2.9, "ωB97M-V in C-PCM": -4.7}, "energy_without_thermal_terms_by_ωB97M-V_kJ_per_mol": -53.3, "centre": "Si10", "centre's_charge": 0.88, "centre's_neighbours": [{"atoms": "Si10–Ge8", "group": "GeH₂(Si)(Si), which leaves", "length_ang": 4.285, "bond_order": 0, "charge": 0.07}, {"atoms": "Si10–Si4", "group": "SiH(Si)(Si)", "length_ang": 2.359, "bond_order": 0.94, "charge": -0.03}, {"atoms": "Si10–O12", "group": "OH", "length_ang": 1.656, "bond_order": 0.75, "charge": -0.9, "hydrogen_bonds_accepted": 1}, {"atoms": "Si10–H29", "group": "H", "length_ang": 1.491, "bond_order": 0.91, "charge": -0.17}, {"atoms": "Si10–H30", "group": "H", "length_ang": 1.483, "bond_order": 0.93, "charge": -0.15}]}], "barrier": {"at_25_C_kJ_per_mol": {"ωB97M-V": 97.5, "PBE0-D3(BJ)": 94.4, "r²SCAN-D4": 91.1, "LC-ωPBE-D3(BJ)": 111.5, "ωB97M-V in C-PCM": 111.5}, "range_over_the_methods_kJ_per_mol": 20.4, "that_range_as_percent_of_ωB97M-V's_barrier": 21, "by_ωB97M-V_it_runs": "from the separate reactants to saddle 2", "its_parts_by_ωB97M-V_kJ_per_mol": {"energy_in_a_vacuum": 83.9, "the_continuum": -14.8, "zero_point_energy": -15.8, "thermal_enthalpy": 0.6, "minus_T_times_entropy": 43.7}, "the_same_rise_by_the_structures'_B3LYP-D4_kJ_per_mol": 100.4}, "rates": [{"celsius": 25, "barrier_by_ωB97M-V_kJ_per_mol": 97.5, "log10_of_the_rate_per_second_in_pure_water": {"ωB97M-V": -4.3, "PBE0-D3(BJ)": -3.7, "r²SCAN-D4": -3.2, "LC-ωPBE-D3(BJ)": -6.7, "ωB97M-V in C-PCM": -6.7}}, {"celsius": 80, "barrier_by_ωB97M-V_kJ_per_mol": 106.6, "log10_of_the_rate_per_second_in_pure_water": {"ωB97M-V": -2.9, "PBE0-D3(BJ)": -2.4, "r²SCAN-D4": -1.9, "LC-ωPBE-D3(BJ)": -5.0, "ωB97M-V in C-PCM": -5.0}}, {"celsius": 160, "barrier_by_ωB97M-V_kJ_per_mol": 120.0, "log10_of_the_rate_per_second_in_pure_water": {"ωB97M-V": -1.5, "PBE0-D3(BJ)": -1.1, "r²SCAN-D4": -0.7, "LC-ωPBE-D3(BJ)": -3.2, "ωB97M-V in C-PCM": -3.2}}], "another_path": {"mechanism": "associative: the centre takes a new group, and the bond breaks afterwards", "points": ["the reactants' complex", {"point": "saddle 3", "what": "Between the two ends of its descents, Si10–O11 forms, H33 moves from O14 to O12 and H34 moves from O11 to O14.", "unstable_mode_per_cm": "496i", "that_mode_mostly_changes": ["O14–H33", "O12–H33"], "free_energy_at_25_C_kJ_per_mol": {"ωB97M-V": 98.4, "PBE0-D3(BJ)": 94.6, "r²SCAN-D4": 89.0, "LC-ωPBE-D3(BJ)": 113.4, "ωB97M-V in C-PCM": 110.1}, "energy_without_thermal_terms_by_ωB97M-V_kJ_per_mol": 53.0, "centre": "Si10", "centre's_charge": 0.71, "centre's_neighbours": [{"atoms": "Si10–Ge8", "group": "GeH(Si)(Si), which leaves", "length_ang": 2.941, "bond_order": 0.38, "charge": -0.37}, {"atoms": "Si10–Si4", "group": "SiH(Si)(Si)", "length_ang": 2.338, "bond_order": 0.97, "charge": 0.0, "angle_from_the_leaving_atom": 85}, {"atoms": "Si10–O11", "group": "OH", "length_ang": 1.775, "bond_order": 0.53, "charge": -0.85, "hydrogen_bonds_accepted": 2, "angle_from_the_leaving_atom": 176}, {"atoms": "Si10–H29", "group": "H", "length_ang": 1.482, "bond_order": 0.91, "charge": -0.15, "angle_from_the_leaving_atom": 80}, {"atoms": "Si10–H30", "group": "H", "length_ang": 1.482, "bond_order": 0.91, "charge": -0.16, "angle_from_the_leaving_atom": 77}], "other_changing_bonds": [{"atoms": "O12–H33", "length_ang": 1.192, "bond_order": 0.44}, {"atoms": "O14–H33", "length_ang": 1.227, "bond_order": 0.4}]}, {"point": "intermediate 2", "what": "an adduct", "molecules": "GeSi₉H₁₇O⁻ + H₃O⁺ + 2 H₂O", "free_energy_at_25_C_kJ_per_mol": {"ωB97M-V": 88.4, "PBE0-D3(BJ)": 85.3, "r²SCAN-D4": 84.1, "LC-ωPBE-D3(BJ)": 103.3, "ωB97M-V in C-PCM": 102.4}, "energy_without_thermal_terms_by_ωB97M-V_kJ_per_mol": 42.7, "centre": "Si10", "centre's_charge": 0.73, "centre's_neighbours": [{"atoms": "Si10–Ge8", "group": "GeH(Si)(Si), which leaves", "length_ang": 2.927, "bond_order": 0.38, "charge": -0.37}, {"atoms": "Si10–Si4", "group": "SiH(Si)(Si)", "length_ang": 2.341, "bond_order": 0.96, "charge": -0.01, "angle_from_the_leaving_atom": 86}, {"atoms": "Si10–O12", "group": "OH", "length_ang": 1.772, "bond_order": 0.53, "charge": -0.86, "hydrogen_bonds_accepted": 1, "angle_from_the_leaving_atom": 171}, {"atoms": "Si10–H29", "group": "H", "length_ang": 1.48, "bond_order": 0.91, "charge": -0.15, "angle_from_the_leaving_atom": 78}, {"atoms": "Si10–H30", "group": "H", "length_ang": 1.481, "bond_order": 0.92, "charge": -0.15, "angle_from_the_leaving_atom": 81}], "imaginary_modes_counted_as_real_per_cm": ["27i"]}, {"point": "held point 1", "what": "No lower saddle was found for this part, in which Si10–Ge8 breaks. In its place this is the structure relaxed with Ge8–Si10 held apart, from which DFT falls to the bonded side when it's let go.", "force_left_on_that_bond_eV_per_ang": 0.14, "free_energy_at_25_C_kJ_per_mol": {"ωB97M-V": 102.4, "PBE0-D3(BJ)": 111.0, "r²SCAN-D4": 105.5, "LC-ωPBE-D3(BJ)": 129.7, "ωB97M-V in C-PCM": 119.9}, "energy_without_thermal_terms_by_ωB97M-V_kJ_per_mol": 60.3, "centre": "Si10", "centre's_charge": 0.86, "centre's_neighbours": [{"atoms": "Si10–Ge8", "group": "GeH(Si)(Si), which leaves", "length_ang": 4.305, "bond_order": 0.03, "charge": -0.52}, {"atoms": "Si10–Si4", "group": "SiH(Si)(Si)", "length_ang": 2.349, "bond_order": 0.98, "charge": -0.01, "angle_from_the_leaving_atom": 72}, {"atoms": "Si10–O11", "group": "OH", "length_ang": 1.696, "bond_order": 0.69, "charge": -0.85, "hydrogen_bonds_accepted": 1, "angle_from_the_leaving_atom": 168}, {"atoms": "Si10–H29", "group": "H", "length_ang": 1.486, "bond_order": 0.93, "charge": -0.15, "angle_from_the_leaving_atom": 84}, {"atoms": "Si10–H30", "group": "H", "length_ang": 1.485, "bond_order": 0.91, "charge": -0.17, "angle_from_the_leaving_atom": 64}], "other_imaginary_modes_counted_as_real_per_cm": ["101i"]}, "intermediate 1", "saddle 2", "the products' complex"], "barrier_at_25_C_kJ_per_mol": {"ωB97M-V": 102.4, "PBE0-D3(BJ)": 111.0, "r²SCAN-D4": 105.5, "LC-ωPBE-D3(BJ)": 129.7, "ωB97M-V in C-PCM": 119.9}}, "net_reaction": {"about": "That bond's reaction with the neutral reagent, between separate molecules in the continuum with no explicit water, each at 1 mol/L but for water, which is pure. Against eight measured equilibria, ωB97M-V's net reactions are 28 kJ/mol (109%) too favourable for the four in which HF replaces a borate's OH, and 6 (47%) off on average for the rest.", "smiles": "O + [SiH2]1[SiH]2[SiH2][SiH]3[SiH2][SiH]1[SiH2][GeH]([SiH2]2)[SiH2]3 >> O[SiH2][SiH]1[SiH2][SiH]2[SiH2][GeH2][SiH2][SiH]([SiH2]1)[SiH2]2", "free_energy_at_25_C_kJ_per_mol": {"ωB97M-V": -14.4, "PBE0-D3(BJ)": 1.1, "r²SCAN-D4": -9.9, "LC-ωPBE-D3(BJ)": -4.4, "ωB97M-V in C-PCM": -13.9}, "energy_without_thermal_terms_by_ωB97M-V_kJ_per_mol": -37.8}, "other_saddles_or_held_points": {"about": "These are the structures' own B3LYP-D4 energies, with no thermal terms, above the reactants' complex. None is on the paths above.", "list": [{"between": ["intermediate 1", "an intermediate with the bond broken and a new group on the centre"], "is_a_saddle": true, "energy_kJ_per_mol": 96.3, "changing_bonds_ang": ["O–H 1.16", "O–H 1.26"]}]}, "starts_in_the_search": 9198, "doubts": ["Some of these results are doubtful; see the notes after them."], "series": ["MH₂–M′ in a ten-atom cage, as on a (100) face, in which what changes is the elements", "SiH₂–Ge on an edge of a ten-atom cage cut from silicon and capped with H, as on a (100) face, with Si elsewhere with each etchant"], "structures_ang": {"the separate cluster": ["Si -2.567 -0.672 -0.520", "Si -1.834 0.407 1.433", "Si -0.253 -0.946 2.520", "Si 1.576 -1.367 1.109", "Si 0.819 -2.434 -0.840", "Si -0.755 -1.093 -1.952", "Si 0.247 0.939 -2.561", "Ge 1.016 2.061 -0.590", "Si -0.846 2.457 0.862", "Si 2.602 0.664 0.536", "H -3.572 0.178 -1.217", "H -3.229 -1.958 -0.161", "H -2.997 0.637 2.340", "H -0.886 -2.236 2.913", "H 0.215 -0.272 3.763", "H 2.552 -2.250 1.812", "H 0.198 -3.741 -0.484", "H 1.972 -2.709 -1.743", "H -1.241 -1.806 -3.170", "H -0.735 1.797 -3.280", "H 1.393 0.687 -3.479", "H 1.679 3.405 -0.975", "H -0.386 3.161 2.092", "H -1.841 3.330 0.180", "H 3.097 1.349 1.763", "H 3.772 0.412 -0.350"], "the reactants' complex": ["Si -2.598 2.711 0.795", "Si -1.864 1.196 -0.842", "Si -2.565 -0.977 -0.294", "Si -1.783 -1.591 1.832", "Si -2.516 -0.037 3.433", "Si -1.745 2.116 2.900", "Si 0.602 2.129 2.844", "Ge 1.357 0.566 1.193", "Si 0.478 1.238 -0.931", "Si 0.562 -1.608 1.807", "O 1.251 -1.288 -4.507", "O 1.051 -2.734 -2.169", "O 3.450 -1.683 -1.319", "O 3.577 -0.133 -3.586", "H -4.087 2.716 0.848", "H -2.152 4.087 0.436", "H -2.432 1.580 -2.167", "H -2.029 -1.933 -1.306", "H -4.052 -1.060 -0.334", "H -2.301 -2.947 2.180", "H -2.018 -0.436 4.780", "H -4.005 -0.031 3.483", "H -2.232 3.085 3.926", "H 1.143 1.759 4.181", "H 1.094 3.495 2.513", "H 2.905 0.554 1.136", "H 0.965 0.339 -2.007", "H 0.949 2.618 -1.236", "H 1.059 -2.635 0.852", "H 1.081 -1.954 3.160", "H 1.015 -2.228 -3.018", "H 0.560 -0.613 -4.587", "H 0.260 -2.464 -1.680", "H 2.065 -0.792 -4.242", "H 2.555 -2.066 -1.497", "H 3.349 -1.162 -0.508", "H 3.456 0.799 -3.348", "H 3.592 -0.618 -2.723"], "saddle 1": ["Si 0.338 -3.356 1.774", "Si -1.192 -2.141 3.074", "Si -0.431 0.053 3.455", "Si 0.499 1.172 1.608", "Si 1.867 -0.286 0.377", "Si 0.720 -2.230 -0.250", "Si -1.299 -1.629 -1.284", "Ge -2.575 -0.218 0.216", "Si -3.170 -1.905 1.841", "Si -0.998 2.332 0.232", "O -0.041 3.776 -0.019", "O 0.993 1.608 -3.212", "O 1.868 3.316 -1.741", "O 2.693 -0.331 -3.681", "H 1.630 -3.549 2.496", "H -0.221 -4.717 1.525", "H -1.351 -2.816 4.399", "H 0.618 0.042 4.520", "H -1.565 0.863 3.992", "H 1.439 2.191 2.182", "H 3.028 -0.655 1.240", "H 2.425 0.427 -0.805", "H 1.613 -3.059 -1.116", "H -1.926 -2.883 -1.814", "H -0.902 -0.860 -2.510", "H -3.913 -0.152 -0.643", "H -3.636 -3.256 1.393", "H -4.226 -1.423 2.787", "H -1.175 1.886 -1.172", "H -2.232 2.874 0.847", "H -0.533 4.553 -0.331", "H 2.049 4.120 -2.255", "H 1.641 0.848 -3.361", "H 2.738 -0.981 -2.961", "H 1.439 2.455 -2.478", "H 1.151 3.556 -1.060", "H 0.198 1.221 -2.804", "H 2.439 -0.845 -4.464"], "intermediate 1": ["Si 1.620 0.002 3.556", "Si -0.465 -0.561 2.639", "Si -0.091 -2.408 1.242", "Si 1.657 -2.177 -0.319", "Si 3.401 -0.683 0.226", "Si 2.968 0.933 1.879", "Si 1.863 2.745 0.876", "Ge 0.063 1.803 -0.431", "Si -1.347 1.268 1.462", "Si 0.831 -1.883 -2.496", "O -2.899 2.379 -2.456", "O -0.080 -0.491 -2.693", "O -2.628 -0.156 -2.822", "O -3.589 -1.241 -0.698", "H 2.268 -1.203 4.152", "H 1.445 0.992 4.658", "H -1.370 -1.026 3.736", "H 0.238 -3.585 2.100", "H -1.329 -2.773 0.493", "H 2.300 -3.527 -0.409", "H 3.839 -0.007 -1.029", "H 4.550 -1.527 0.671", "H 4.290 1.309 2.470", "H 2.878 3.436 0.021", "H 1.525 3.731 1.952", "H -0.684 3.165 -0.815", "H -1.590 2.341 2.480", "H -2.727 0.856 1.038", "H 1.960 -1.864 -3.466", "H -0.064 -3.013 -2.858", "H -2.133 2.705 -1.943", "H -2.890 2.893 -3.280", "H 0.089 0.252 -2.024", "H -1.625 -0.347 -2.822", "H -3.042 -1.997 -0.424", "H -2.734 0.857 -2.703", "H -3.013 -0.602 -1.982", "H -3.484 -0.592 0.021"], "saddle 2": ["Si 1.622 0.074 3.543", "Si -0.446 -0.592 2.656", "Si -0.051 -2.446 1.272", "Si 1.625 -2.183 -0.358", "Si 3.457 -0.869 0.324", "Si 2.993 0.883 1.819", "Si 1.930 2.658 0.715", "Ge -0.060 1.852 -0.362", "Si -1.423 1.207 1.512", "Si 0.768 -1.679 -2.491", "O -3.057 2.423 -2.463", "O -0.077 -0.269 -2.597", "O -2.506 -0.114 -2.856", "O -3.516 -1.395 -0.802", "H 2.280 -1.075 4.229", "H 1.418 1.140 4.566", "H -1.325 -1.058 3.772", "H 0.341 -3.588 2.150", "H -1.313 -2.859 0.590", "H 2.192 -3.554 -0.565", "H 4.132 -0.326 -0.890", "H 4.435 -1.784 0.982", "H 4.299 1.319 2.402", "H 2.896 3.216 -0.278", "H 1.690 3.746 1.712", "H -0.765 3.191 -0.818", "H -1.661 2.289 2.515", "H -2.785 0.774 1.067", "H 1.912 -1.673 -3.448", "H -0.121 -2.814 -2.874", "H -2.319 2.803 -1.951", "H -3.087 2.946 -3.280", "H 0.030 0.599 -1.661", "H -1.417 -0.211 -2.769", "H -2.917 -2.106 -0.516", "H -2.728 0.865 -2.730", "H -2.907 -0.609 -2.070", "H -3.538 -0.781 -0.048"], "the products' complex": ["Si 1.859 3.075 1.263", "Si 3.231 1.182 1.467", "Si 3.524 0.055 -0.581", "Si 1.733 0.045 -2.117", "Si 0.343 1.930 -1.948", "Si -0.182 2.475 0.270", "Si -1.237 0.768 1.490", "Ge 0.218 -1.050 2.042", "Si 2.226 -0.232 3.042", "Si 0.400 -1.901 -2.153", "O -4.710 -1.385 -0.383", "O -1.081 -1.701 -1.441", "O -3.099 -0.183 -2.243", "O -2.620 -2.998 0.402", "H 1.641 3.663 2.615", "H 2.520 4.110 0.420", "H 4.583 1.596 1.946", "H 3.927 -1.353 -0.299", "H 4.674 0.703 -1.275", "H 2.381 0.106 -3.464", "H -0.891 1.706 -2.751", "H 1.047 3.106 -2.534", "H -1.086 3.663 0.257", "H -2.449 0.291 0.777", "H -1.686 1.368 2.779", "H -0.530 -2.044 2.962", "H 1.921 0.522 4.289", "H 3.129 -1.362 3.394", "H 0.225 -2.281 -3.585", "H 1.047 -3.034 -1.449", "H -4.969 -0.796 0.341", "H -4.010 -1.971 -0.001", "H -1.766 -1.069 -1.805", "H 0.646 -1.825 0.782", "H -3.750 -0.519 -1.576", "H -2.968 0.753 -2.029", "H -2.286 -2.835 1.297", "H -1.959 -2.578 -0.200"], "saddle 3": ["Si 0.447 1.910 -3.734", "Si -0.169 -0.338 -3.457", "Si -1.534 -0.449 -1.553", "Si -0.525 0.397 0.393", "Si 0.554 2.456 0.043", "Si 1.796 2.604 -1.943", "Si 3.596 1.129 -1.672", "Ge 2.581 -0.922 -0.891", "Si 1.720 -1.659 -3.029", "Si 0.811 -1.211 1.440", "O -0.228 -1.511 2.848", "O -3.642 -0.166 3.581", "O -2.837 -2.236 2.244", "O -1.388 0.348 4.277", "H 1.197 2.076 -5.013", "H -0.769 2.770 -3.835", "H -0.966 -0.774 -4.645", "H -2.789 0.326 -1.784", "H -1.950 -1.859 -1.295", "H -1.673 0.715 1.303", "H 1.449 2.726 1.207", "H -0.500 3.513 0.067", "H 2.189 4.032 -2.153", "H 4.403 1.099 -2.934", "H 4.498 1.741 -0.645", "H 3.867 -1.852 -0.797", "H 2.623 -1.599 -4.222", "H 1.238 -3.076 -2.979", "H 2.055 -0.779 2.120", "H 0.853 -2.586 0.891", "H 0.110 -2.185 3.461", "H -1.876 -2.062 2.403", "H -2.556 0.141 3.963", "H -0.859 -0.329 3.738", "H -3.463 -0.998 3.022", "H -2.953 -2.182 1.282", "H -4.191 -0.439 4.336", "H -1.119 1.227 3.960"], "intermediate 2": ["Si -0.234 0.614 -3.949", "Si -0.455 1.974 -2.049", "Si -1.628 0.723 -0.451", "Si -0.545 -1.277 0.144", "Si 0.110 -2.500 -1.755", "Si 1.121 -1.237 -3.456", "Si 3.166 -0.504 -2.579", "Ge 2.608 0.380 -0.398", "Si 1.647 2.475 -1.138", "Si 1.134 -0.962 1.744", "O -3.647 -0.827 2.631", "O 0.345 -1.585 3.204", "O -0.811 2.222 3.476", "O -1.575 -0.188 4.058", "H -1.578 0.171 -4.422", "H 0.378 1.392 -5.066", "H -1.266 3.179 -2.405", "H -1.856 1.542 0.775", "H -2.981 0.368 -0.974", "H -1.626 -2.110 0.780", "H 1.047 -3.580 -1.325", "H -1.108 -3.184 -2.283", "H 1.243 -2.094 -4.676", "H 4.054 -1.705 -2.487", "H 3.830 0.400 -3.572", "H 4.035 0.906 0.066", "H 1.392 3.400 0.012", "H 2.409 3.295 -2.133", "H 1.345 0.392 2.302", "H 2.309 -1.862 1.689", "H -4.022 -0.063 2.164", "H -3.347 -1.425 1.925", "H -0.792 -0.799 3.728", "H 0.114 -2.528 3.196", "H -1.247 2.490 2.650", "H 0.129 2.152 3.240", "H -2.393 -0.415 3.494", "H -1.305 0.771 3.840"], "held point 1": ["Si -2.328 -2.677 -1.525", "Si -0.006 -2.385 -1.671", "Si 0.443 -0.098 -1.399", "Si -0.750 1.006 0.307", "Si -2.659 -0.037 1.216", "Si -3.000 -2.301 0.689", "Si -1.685 -3.553 2.176", "Ge 0.524 -2.540 2.175", "Si 1.107 -3.548 0.040", "Si 0.729 1.756 1.972", "O 1.006 3.389 1.611", "O 0.020 3.801 -2.524", "O 1.858 4.081 -0.749", "O 3.714 2.397 -1.299", "H -3.036 -1.758 -2.464", "H -2.690 -4.067 -1.929", "H 0.450 -2.758 -3.047", "H 0.163 0.635 -2.670", "H 1.900 0.090 -1.126", "H -1.257 2.274 -0.305", "H -2.614 0.131 2.697", "H -3.825 0.765 0.740", "H -4.470 -2.558 0.802", "H -1.843 -5.000 1.811", "H -2.371 -3.430 3.504", "H 1.219 -3.676 3.063", "H 2.564 -3.400 -0.284", "H 0.829 -5.006 -0.180", "H 0.165 1.683 3.344", "H 2.035 1.049 1.962", "H 1.443 3.938 2.283", "H 1.496 3.842 0.168", "H 3.368 1.492 -1.208", "H 0.166 2.976 -3.016", "H 1.111 3.956 -1.442", "H 2.605 3.409 -0.963", "H -0.838 3.673 -2.086", "H 4.456 2.447 -0.675"]}, "notes_on_the_results": {"doubts": ["For held point 1: a further imaginary mode of 101i cm⁻¹ remained, though it was pushed along that mode and relaxed again."]}, "run_times": ["search by a learned potential (OrbMol-v2) plus a model of solvation (38 atoms): 736 s on 32 vCPUs (AMD EPYC).", "convergence of saddles, with the descents to their ends, by B3LYP-D4 in C-PCM water, in PySCF, 9 runs (38 atoms): 1,127 to 7,287 s each on 16 vCPUs (AMD EPYC, Intel Xeon).", "relaxation of the lowest candidates by B3LYP-D4 in C-PCM water, in PySCF, 6 runs (26 to 38 atoms): 82 to 2,133 s each on 16 vCPUs (AMD EPYC, Intel Xeon).", "vibrations by B3LYP-D4 in C-PCM water, in PySCF, 18 runs (26 to 38 atoms): 1,048 to 2,634 s each on 32 vCPUs (AMD EPYC, Intel Xeon).", "def2-TZVPD single points in PySCF, in four functionals in SMD water, and in ωB97M-V also in C-PCM and a vacuum, 11 runs (38 atoms): 707 to 1,576 s each on 16 vCPUs (AMD EPYC, Intel Xeon).", "search by a learned potential (OrbMol-v2) plus a model of solvation, 3 runs (12 to 29 atoms): 35 to 661 s each on 16 vCPUs (AMD EPYC).", "relaxation of the lowest candidates by B3LYP-D4 in C-PCM water, in PySCF, 2 runs (3 to 12 atoms): 17 to 133 s each on 4 vCPUs (AMD EPYC).", "vibrations by B3LYP-D4 in C-PCM water, in PySCF, 2 runs (3 to 12 atoms): 7 to 235 s each on 4 vCPUs (AMD EPYC, Intel Xeon).", "search by a learned potential (OrbMol-v2) plus a model of solvation (3 atoms): 10 s on 4 vCPUs (AMD EPYC).", "def2-TZVPD single points in PySCF, in four functionals in SMD water, and in ωB97M-V also in C-PCM and a vacuum, 2 runs (26 to 29 atoms): 538 to 746 s each on 8 vCPUs (AMD EPYC, Intel Xeon).", "def2-TZVPD single points in PySCF, in four functionals in SMD water, and in ωB97M-V also in C-PCM and a vacuum, 2 runs (3 to 12 atoms): 18 to 81 s each on 4 vCPUs (AMD EPYC)."]}